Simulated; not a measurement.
{"formula": "Li6VCl8", "space_group": "Fm-3m", "property": "lattice thermal conductivity", "of": {"temperature_K": 300}, "method": {"name": "the phonons' Boltzmann equation with three-phonon, four-phonon and isotope scattering but none by spins, and wave-like tunnelling between branches, on forces from r²SCAN+U", "program": "The DFT code, phono3py 4.13 and FourPhonon 1.3, with our own scripts for the force constants", "known_error": "In our tests near 300 K, some in PBEsol, crystals that were too anharmonic for this method or had imaginary modes came out at 0.3 to 4 times the measured value."}, "notes": ["An element's sites are numbered in the order in which the structure lists them.", "Wavevectors q are in the reciprocal axes of the conventional cell.", "The remaining notes are on the crystal's structure and ground state.", "In our tests on five chlorides and bromides, the gap in r²SCAN with a U was up to 1.5 eV too narrow.", "r²SCAN+U can choose the wrong magnetic order, or give one to a crystal that really has none."], "caution": "Some of these results are doubtful; see the notes after them.", "structure": {"cell": {"a": 10.26}, "sites": [["Li", "24d", 0, 0.25, 0.25], ["V", "4a", 0, 0, 0], ["Cl", "8c", 0.25, 0.25, 0.25], ["Cl", "24e", 0.2429, 0, 0]], "relaxed_in": "r²SCAN+U (U = 1 eV on V)", "starting_structure": "a measured one from the Crystallography Open Database"}, "values": {"conductivity_W_per_m_K": null}, "ground_state": {"method": "r²SCAN+U", "program": "dft", "energy_above_hull_meV_per_atom": 0, "magnetic_order": "antiferromagnetic"}, "notes_on_the_results": {"notes": ["The conductivity isn't settled, since at 300 K the calculated widths of its phonons are on average 14.3% of their frequencies, and we trust this perturbation theory only up to 8%. Without four-phonon scattering, whose calculated rates are unsure once they are so high, the mean width would be 6.1%. The fitted force constants give no imaginary phonon.", "The solution itself came to 1.40 W/(m K), as a mean over directions. That and the figures below may be far off, and count as no values. In our tests, crystals that were too anharmonic mostly came out at 0.4 to 0.9 times their measured conductivities, but CuI at 4 times. The force constants were fitted to the forces in 20 randomly displaced supercells, with Born charges found by perturbation theory with PBEsol+U, on the crystal as relaxed in that, with a U of 2.4 eV on V.", "The forces are those of the antiferromagnetic state that was calculated, at 0 K. Its spins then have less symmetry than the crystal, so the fit averages the force constants over their domains, and misses the harmonic forces by 0.6%. Heat that the spins carry is left out, and so is their scattering of phonons. That scattering would lower the lattice's part, above all where the spins are disordered. In our test at 300 K, MnF₂, MnO and MnTe, and NiO and Fe₂O₃ with a U, came out at 0.7 to 1.4 times their measured conductivities, but Cr₂O₃ at 3.4 times.", "The heat capacity is 2.13 MJ/(m³ K). In displacements as large as classical thermal motion's, the cubic forces are 24% of the harmonic ones. The strongest bonds set that figure, which says little of a loosely held atom. Over all the modes, most of which carry little heat, the phonons' widths are on average 14.3% of their frequencies, and would be 6.1% without four-phonon scattering. Four-phonon collisions make 15% of the scattering of those that carry the heat.", "Half of the heat is carried by phonons below 56 cm⁻¹, and nine tenths below 150, in a spectrum that reaches 397. Half is carried by free paths of over 9.7 nm, in modes that hold 0.83% of the heat capacity. Half is carried by phonons that are faster than 2.8 km/s, and half by those that live longer than 2.9 ps. These medians follow whichever modes still carry the heat, so more scattering can raise them.", "By frequency, in steps of 25 cm⁻¹ from zero, the shares of the heat are 12, 34, 24, 9, 2, 8, 4, 1 and 0%, with 5% above 225. By branch, counted from the lowest at each wavevector, the first 6 carry 17, 34, 28, 1, 1 and 0%, and the other 39 together 19%.", "These are the 8 modes with the largest shares of the heat on this mesh of 729 wavevectors, each with its number of equivalent wavevectors, its frequency, speed and lifetime, and their joint share: branch 3 at q = (1/9, 1/9, 1/9), ×8, 32 cm⁻¹, 5.0 km/s, 14 ps, 10.7%; branch 2 at q = (2/9, 2/9, 0), ×12, 32 cm⁻¹, 3.1 km/s, 14 ps, 4.6%; branch 1 at q = (2/9, 0, 0), ×6, 22 cm⁻¹, 3.0 km/s, 22 ps, 4.4%; branch 2 at q = (2/9, 0, 0), ×6, 22 cm⁻¹, 3.0 km/s, 22 ps, 4.4%; branch 2 at q = (4/9, 2/9, 0), ×24, 49 cm⁻¹, 2.9 km/s, 7.3 ps, 3.4%; branch 3 at q = (1/3, 1/9, 1/9), ×24, 57 cm⁻¹, 4.3 km/s, 2.8 ps, 3.4%; branch 3 at q = (2/9, 2/9, 0), ×12, 50 cm⁻¹, 4.5 km/s, 4.3 ps, 3.0%; branch 2 at q = (5/9, 1/3, 1/9), ×48, 63 cm⁻¹, 2.6 km/s, 3.0 ps, 2.3%. The modes nearest Γ also stand for the longer waves that the mesh misses, so their shares, and those of the lowest frequencies, depend on the mesh.", "It would be 16% higher without four-phonon scattering, 1% higher with one isotope of each element, and the same by relaxation times, which treat every collision as resisting the flow. Tunnelling between modes gives 28% of it, or 0.39 W/(m K), which is left out of the shares of the heat above. Our own correction for the longest sound waves, which phono3py's mesh samples poorly, gives 9% of the conductivity. In grains of 100 nm, whose walls scatter every phonon, it is 1.23 W/(m K), or 88% as much. That includes 0.39 W/(m K) of tunnelling, which was calculated again with the walls' scattering added to the modes' widths. Of the heat in those grains, tunnelling aside, half is carried below 62 cm⁻¹ and nine tenths below 157, and the lowest three branches carry 74%. Tunnelling isn't calculated again for the mean values without four-phonon scattering and with one isotope of each element, but is held at 0.39 W/(m K).", "By the fitted force constants, the lowest optical mode at Γ is 111 cm⁻¹, with 100% of its kinetic energy on Cl (100% on Cl2); and the lowest mode of the waves that double the cell, at L, is 61 cm⁻¹, moving the atoms mostly across the wavevector, with 74% of its kinetic energy on Cl (61% on Cl2 and 14% on Cl1) and 21% on V. A mode can be low because its atoms are heavy, so these shares needn't show which atom is held most loosely.", "At 300 K its phonons are strongly damped. Heat then also shifts their frequencies, which is left out, and can change the value by a third or more.", "A separate calculation of its harmonic spectrum, by frozen waves, found no imaginary mode at its own wavevectors.", "The remaining notes are on the crystal's structure and ground state.", "The spins lie 7.3 Å or more apart and hardly couple, so they would be paramagnetic at all but the lowest temperatures."]}, "run_times": {"this_property": ["Drawing of randomly displaced supercells: 2 s on 4 vCPUs (AMD EPYC).", "r²SCAN+U single point, 24 runs (spin-polarised): from 13 s (90 atoms, 2 k-points) to 95 s (150 atoms, 6 k-points) on 16 vCPUs (AMD EPYC), summing to 14 min.", "PBEsol+U single point (30 atoms, 36 k-points, spin-polarised): 15 s on 4 vCPUs (AMD EPYC).", "PBEsol+U single point (30 atoms, 72 k-points, spin-polarised): 15 s on 16 vCPUs (AMD EPYC).", "PBEsol+U relaxation (30 atoms, 36 k-points, spin-polarised, 5 steps): 10 s on 16 vCPUs (AMD EPYC).", "PBEsol+U single point with band energies, 2 runs (30 atoms, 72 k-points, spin-polarised): 8 s (bands at 3 k-points) and 43 s (bands at 29 k-points) on 16 vCPUs (AMD EPYC).", "PBEsol+U DFPT permittivity and Born charges with their ground state (30 atoms, 36 k-points, further k-points of its own for the field's response, spin-polarised): 40 s on 16 vCPUs (AMD EPYC).", "phono3py and FourPhonon, phonon Boltzmann transport with three-phonon scattering and randomly sampled four-phonon processes, after a fit of force constants to given forces (15 atoms, 729 three-phonon q-points): 2.6 min on 16 vCPUs (Intel Xeon).", "Together these used 4.9 vCPU-hours."]}}